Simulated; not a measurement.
{"formula": "WMoTe2Se2", "space_group": "P-6m2", "property": "point defect", "of": {"defect": "Mo vacancy"}, "method": {"name": "r²SCAN+rVV10 supercell at one k-point, searched from several starting structures in PBEsol, corrected for its size, and set against HSE06's band edges", "program": "VASP 6.6.1, with our DFT code for the band edges and the permittivity, and pydefect 0.10.1 for the correction"}, "notes": ["Charges from +2 to −4 were calculated, in a supercell of 54 atoms whose images lie 10.2 Å apart. There, at one mean-value k-point, away from Γ, VASP relaxed 36 defect structures with PBEsol, and then, with r²SCAN+rVV10, the best at each charge that the defect held. A relaxation stops, often at its first step in the second functional, once it is predicted to gain under 4 meV more in the first or 8 meV in the second, and that gain is counted. One that runs out of steps may have up to 50 meV left. The size correction (after Kumagai and Oba) uses a static permittivity of 7.5 to 18.2 by axis.", "The remaining notes are on the crystal's structure and ground state.", "Without spin–orbit coupling, a narrow gap in r²SCAN+rVV10 of a compound of Sb, Te, Hg or Tl can be too wide as well as too narrow.", "With spin–orbit coupling a gap in r²SCAN+rVV10 is usually too narrow, so it needn't be nearer the real one than the gap without."], "caution": "Some of these results are doubtful; see the notes after them.", "values": {"host_band_gap_eV": 1.06, "stable_charges": [0], "transition_levels": [], "formation_energy_with_fermi_level_at_valence_band_top_eV": {"+2": 3.17, "+1": 2.85, "0": 2.53, "-2": 4.84}, "formation_energy_with_fermi_level_in_mid_gap_eV": 2.53, "growth_for_these_energies": {"favours_the_defect": "most", "chemical_potentials_from_elements_at_0_K_eV": {"Mo": -0.92}, "in_equilibrium_with": ["the phases into which the crystal would decompose, in its place", "elemental Te", "solid MoTe₂ from the Materials Project"]}, "opposite_growth": {"chemical_potentials_from_elements_at_0_K_eV": {"Mo": -0.44}, "in_equilibrium_with": ["the phases into which the crystal would decompose, in its place", "elemental W", "solid WSe₂ from the Materials Project", "solid W₂MoSe₆ from our own calculations"], "adds_to_formation_energy_eV": 0.48}}, "structure": {"cell": {"a": 3.412, "c": 13.708}, "sites": [["W", "1a", 0, 0, 0], ["Mo", "1d", "1/3", "2/3", 0.5], ["Te", "2g", 0, 0, 0.3655], ["Se", "2h", "1/3", "2/3", 0.1187]], "relaxed_in": "r²SCAN+rVV10", "starting_structure": "a calculated one from the Alexandria database"}, "ground_state": {"method": "r²SCAN+rVV10", "program": "our DFT code", "energy_above_hull_meV_per_atom": 35, "magnetic_order": "none"}, "notes_on_the_results": {"notes": ["Aligned by the mean electrostatic potential, HSE06's valence-band top lies 0.18 eV below r²SCAN+rVV10's, and its conduction-band bottom 0.11 eV above r²SCAN+rVV10's, whose gap is 0.76 eV with the supercell's settings. These values leave out spin–orbit coupling, which narrows the ground state's gap by 0.13 eV. Unless it is said below, a deep level stays put while those edges move, so its depth changes by that edge's shift.", "The defect is neutral at every Fermi level, with no level in the gap. No positive state was found to be stable in the gap (though the crossing (+1/0) lies only 0.32 eV inside the valence band). No negative state was found to be stable in the gap (though the crossing (0/−1) lies only 0.10 eV inside the conduction band).", "At a charge of 0, with two unpaired electrons and 74% of the atoms' spin on four Mo and four Te, its 6 nearest Te (at first 2.70 Å away) move by up to 0.3 Å inwards.", "These energies put the crystal 35 meV per atom above its competing phases of other formulas, so it is taken as level with them, which narrows the chemical potentials' range or fixes them.", "At a charge of −2 or above, the vacancy's holes can bond the anions around it in many ways. So further starting structures brought those anions together, or moved one towards the empty site. The most promising new structures, if any, were also relaxed in r²SCAN+rVV10, and count where it finds them clearly lower. A still lower one isn't ruled out. The spin isn't settled, since with no unpaired electrons the charge of 0 lies only about 0.06 eV higher than with two. Not every starting structure settled in the search for a distortion that traps a hole at a charge of −2, so a lower state at a charge of −1 may have been missed.", "These numbers aren't settled, and are only for information. With the Fermi level at the valence-band top, the formation energy came out at 3.68 eV at a charge of −1.", "At a charge of +2, +1 and −2, where it isn't stable, the last carriers may be the band's own, which only so small a cell holds near the defect. Each charge's spin was chosen at a k-point that splits degenerate levels, and in PBEsol unless another came close there, so a higher one may be the true one."], "on_the_method": {"known_error": "This sort of defect wasn't checked systematically, but donors' levels deeper than 0.1 eV were 0.4 eV from measured ones on average, and anion vacancies' 0.6 eV; formation energies were 0.5 eV off for Schottky and Frenkel pairs, nearly all in halides, and a like calculation of neutral oxygen vacancies was 0.8 eV off."}}, "run_times": {"this_property": ["Our DFT code, r²SCAN single point, 2 runs (6 atoms): 8 s (98 k-points) and 11 s (363 k-points) on 4 vCPUs (AMD EPYC).", "Our DFT code, r²SCAN single point with band energies, 2 runs (6 atoms, 243 k-points): 10 s (bands at 18 k-points) and 21 s (bands at 98 k-points) on 4 vCPUs (AMD EPYC).", "Our DFT code, HSE06 single point with band energies (6 atoms, 128 k-points, bands at 3 k-points): 1.7 min on 16 vCPUs (Intel Xeon).", "Our DFT code, HSE06 single point (6 atoms, 128 k-points): 29 s on 16 vCPUs (AMD EPYC).", "Our DFT code, r²SCAN single point with band energies (6 atoms, 243 k-points, bands at 4 k-points): 10 s on 4 vCPUs (Intel Xeon).", "Our DFT code, r²SCAN DFPT Γ-point phonons, permittivity and Born charges with their ground state (6 atoms, 363 k-points, further k-points of its own for the field's response): 38 s on 16 vCPUs (AMD EPYC).", "pydefect, finite-size charge corrections, 31 runs: 2 to 4 s each on 4 vCPUs (AMD EPYC), summing to 72 s.", "Its runs, timed or not, include those on the perfect crystal, and any on an element, but not those behind its hull of competing phases."]}}